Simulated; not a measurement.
{"formula": "VWRuPt", "space_group": "Pmmm", "property": "relaxed structure and formation energy", "method": {"name": "r²SCAN", "program": "dft", "known_error": "On alloys and other crystals with few anions or none in our tests, it missed measured formation enthalpies by 0.05 eV per atom and volumes by 1.5% on average. Its competing phases and elements may have used any of our builds. Put on one zero, their energies agreed within 0.13 meV per atom in nine of ten, but about one magnetic run in fifty ended in another state."}, "notes": ["A learned potential took the relaxation's first steps, and DFT finished it. No distortion of lower symmetry was looked for, except any that an order of spins or orbitals brings, so the crystal may be unstable against one.", "The values with spin–orbit coupling rest on a further run, with no atom moved. All the others leave it out.", "The hull is built from a list of measured and predicted phases of these elements, in the same method. Most of those were relaxed by a learned potential and then loosely by DFT, which in a few left the potential's cell as it was.", "In our tests the cohesive energies of 22 transition metals missed by 0.4 eV per atom on average, and a compound carries its elements' errors in proportion.", "The states at the Fermi level are averaged over about 0.1 eV.", "The formation energy is relative to bcc V, bcc W, hcp Ru and fcc Pt.", "Our list of phases has no other structure of this formula, so none was compared."], "structure": {"cell": {"a": 3.814, "b": 3.819, "c": 3.934}, "sites": [["V", "1a", 0, 0, 0], ["W", "1d", 0.5, 0, 0.5], ["Ru", "1g", 0, 0.5, 0.5], ["Pt", "1f", 0.5, 0.5, 0]], "relaxed_in": "r²SCAN", "before_relaxation": {"source": "a calculated one from the Alexandria database", "space_group": "Pmmm", "cell": {"a": 3.837, "b": 3.863, "c": 3.949}, "sites": [["V", "1a", 0, 0, 0], ["W", "1d", 0.5, 0, 0.5], ["Ru", "1g", 0, 0.5, 0.5], ["Pt", "1f", 0.5, 0.5, 0]]}}, "values": {"formation_energy_eV_per_atom": -0.282, "energy_above_hull_meV_per_atom": 84, "cohesive_energy_eV_per_atom": 6.44, "band_gap_eV": 0.0, "states_at_fermi_level_per_eV_per_atom": 0.69, "unenhanced_sommerfeld_coefficient_mJ_per_K2_per_mol_of_atoms": 1.63, "density_g_per_cm3": 15.39, "volume_Å3_per_atom": 14.32, "magnetic_order": "none", "formation_energy_with_spin_orbit_eV_per_atom": -0.278, "band_gap_with_spin_orbit_eV": 0.0, "states_at_fermi_level_with_spin_orbit_per_eV_per_atom": 0.7, "dimensions_of_bonding": 3, "is_polar": false, "nearest_neighbours_Å": {"V–Pt": 2.7, "W–Ru": 2.7}, "neighbours": {"V": "4 Pt at 2.70 Å, 4 W at 2.74 Å and 4 Ru at 2.74 Å [cuboctahedron]", "W": "4 Ru at 2.70 Å, 4 V at 2.74 Å and 4 Pt at 2.74 Å [cuboctahedron]", "Ru": "4 W at 2.70 Å, 4 Pt at 2.74 Å and 4 V at 2.74 Å [cuboctahedron]", "Pt": "4 V at 2.70 Å, 4 Ru at 2.74 Å and 4 W at 2.74 Å [cuboctahedron]"}, "shortest_distances_of_other_pairs_Å": {"V–V": 3.81, "W–W": 3.81, "Ru–Ru": 3.81, "Pt–Pt": 3.81}, "lowest_mixture_of_other_formulas": [{"formula": "VPt", "space_group": "Pmma", "share_of_atoms": 0.364, "formation_energy_eV_per_atom": -0.678, "structure_is_from": "the Materials Project"}, {"formula": "WRu2Pt", "space_group": "Cmcm", "share_of_atoms": 0.273, "formation_energy_eV_per_atom": -0.245, "structure_is_from": "our own calculations"}, {"formula": "V3Ru5", "space_group": "Pbam", "share_of_atoms": 0.182, "formation_energy_eV_per_atom": -0.29, "structure_is_by_analogy": true}, {"formula": "W", "share_of_atoms": 0.182}], "energy_above_that_mixture_meV_per_atom": 84}, "notes_on_the_results": {"notes": ["No lower state came from starting with parallel or opposed spins."]}, "run_times": {"relaxation_and_ground_state": ["The learned potential PET-OMat, first guess at the structure, which DFT may not use (4 atoms): 8 s on 4 vCPUs (AMD EPYC).", "r²SCAN single point, 13 runs: from 6 s (4 atoms, 588 k-points, light settings) to 21 s (4 atoms, 588 k-points, spin-polarised, light settings) on 4 vCPUs, summing to 2.5 min.", "r²SCAN relaxation (4 atoms, 640 k-points, 5 steps): 11 s on 4 vCPUs (AMD EPYC).", "r²SCAN relaxation (4 atoms, 3,718 k-points, 5 steps): 13 s on 16 vCPUs (AMD EPYC).", "r²SCAN single point with band energies (4 atoms, 700 k-points, bands at 559 k-points): 14 s on 4 vCPUs (AMD EPYC).", "r²SCAN single point with density of states (4 atoms, 2,662 k-points): 22 s on 4 vCPUs (AMD EPYC).", "r²SCAN+SOC single point with density of states (4 atoms, 2,662 k-points): 33 s on 16 vCPUs (AMD EPYC).", "Together these used 26 vCPU-minutes."]}}